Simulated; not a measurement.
{"material": "amorphous SiO₂/largely crystalline HfO₂ with an oxide layer of 75% Ti and 25% Hg", "family": "dipole layers between amorphous silica and largely crystalline hafnia", "design": {"dopant": "Ti", "codopant": "Hg", "share": 25}, "added_cations_1e14_per_cm2": {"Hg": 1.81, "Ti": 5.44}, "method": "Learned potentials made this structure. NEP89 quenched the two films, and PET-MAD relaxed them, and then, with every mass set to 25 u, melted the middle of the stack at 5000 K, held it at 3200 K for 4.5 ps, cooled it to 1400 K in 9 ps and then to 100 K, and relaxed it. r²SCAN at 500 eV (PAW, Γ point, dipole correction) then relaxed it for up to 12 steps, towards 0.12 eV/Å. Atoms tagged 0 stayed where the potentials put them, and those tagged 2 moved as one body. The undoped stacks' and crystalline oxides' values were calculated beforehand in the DFT code, with the same PAW files. A threshold shift is the vacuum step of a blank, which is the same stack with a layer of HfO₂, less this stack's.", "check_against_measurements": "This method missed its check: for six elements, differences between mean shifts were 0.32 V off, where 0.25 was allowed and predicting no change gives 0.44. That supports a large change's direction, and not its size. The other quantities are unchecked. No measured shift was compared for Hg. Measured with Ti alone, in other stacks: about +0.25 V for 1 nm of its oxide (Maeng et al., Applied Physics Letters 96, 082905, 2010).", "limits": "There is no silicon channel, gate metal or fixed charge, and the layer was put at the interface by hand. The potentials have no explicit long-range electrostatics. PET-MAD's energies favour large dipoles more than r²SCAN's do, so it probably exaggerates differences between layers. The slab's free faces can set its gap. The melt's height is fixed by an assumed volume for each oxide, which the added thickness mostly repeats.", "note": "This is one small glass. Its step scatters from glass to glass by 0.6 to 1.2 V, depending on the layer, so only the mean of many is a prediction. A state's shares are as the DFT code divides it among the atoms, and another division would give other shares.", "zero_of_the_shifts": "The blank only adds HfO₂ to HfO₂, which should shift nothing, yet its vacuum step lies 0.26 ± 0.05 V from that of the stack with no layer, for an unknown cause. So the zero of these shifts is unsure by about that much, and those from the blank were mostly more negative than the measured ones.", "threshold_shift_of_all_cells_V": {"mean": -0.39, "standard_error": 0.068, "cells": 112, "mean_from_the_stack_with_no_layer": -0.12}, "r2SCAN": {"vacuum_step_hafnia_less_silica_eV": -0.981, "slab_gap_eV": 3.218, "highest_filled_state_shares": {"O": 0.95, "Si": 0.0, "Hf": 0.04, "Hg": 0.0, "Ti": 0.0}, "lowest_empty_state_shares": {"O": 0.31, "Si": 0.01, "Hf": 0.03, "Hg": 0.2, "Ti": 0.45}, "threshold_shift_V": -0.714, "largest_force_left_eV_per_angstrom": 0.052, "dopants": {"Hg": {"effective_coordination_number": 2.52, "oxygen_bond_angstrom": 2.088, "share_of_its_oxygens_on_Si": 0.33, "share_of_its_oxygens_on_Hf": 0.67}, "Ti": {"effective_coordination_number": 4.67, "oxygen_bond_angstrom": 1.887, "share_of_its_oxygens_on_Si": 0.35, "share_of_its_oxygens_on_Hf": 0.48}}, "Si_O_Si_bridges": 43, "oxygens_on_one_Si": 10, "O_O_bonds": 0}, "structure_from_the_learned_potentials": {"cell_angstrom": [10.5, 10.5, 29.0], "elements": "O O O O O Si Si O O O O O O O Si O O Si O O O Si Si Si Si O O Si O O O Si O Si O O O O O O O Si O O O Si O Si O O Si Si O O Si O Si O O Si Si O O O Si O Si O O Si O Si O O O O Hf Hf O Hf Hf O O O O O O O O Hf O O Hf Hf O Hf O Hf Hf O O O Hf O Hf Hf O Hf O Hf O O O O Hf O Hf Hf O Hf O Hf O Hf O O O O O O O O O O O O O O O Hf Hf Hf O O Hg O O Ti O O Ti O O Ti O O O O Ti Hg Ti Ti O O O O", "tags": "0001000011000001111000010111010011111001001001101011111011010011100111102112122122111112222121222111112112221121221212221112111222121122212121121111111111111111111111", "positions_angstrom": [[8.595, 2.858, 5.257], [7.49, 2.323, 7.567], [4.572, 2.184, 7.852], [4.061, 6.465, 12.347], [8.938, 7.068, 8.509], [7.246, 3.088, 6.158], [4.482, 1.883, 6.262], [7.182, 4.684, 6.441], [9.1, 4.56, 15.709], [4.78, 10.448, 9.559], [0.291, 10.341, 7.922], [3.583, 8.041, 5.805], [9.866, 8.601, 6.216], [5.073, 6.066, 6.369], [10.054, 2.414, 5.859], [1.652, 5.543, 12.084], [10.072, 7.115, 11.368], [4.426, 1.55, 9.315], [2.802, 1.24, 9.412], [5.875, 2.416, 5.578], [7.478, 7.368, 6.407], [3.532, 6.531, 6.409], [8.811, 2.454, 8.489], [3.684, 8.262, 16.605], [6.568, 6.095, 6.944], [8.799, 3.82, 9.332], [1.607, 1.01, 12.639], [4.478, 3.011, 13.766], [2.935, 6.519, 7.93], [3.314, 4.985, 10.14], [10.207, 0.818, 5.521], [3.209, 9.513, 6.393], [3.644, 3.868, 12.633], [9.816, 8.682, 11.692], [0.52, 9.18, 12.616], [1.427, 5.737, 16.108], [9.001, 1.158, 9.412], [2.65, 5.409, 5.596], [6.499, 6.269, 8.565], [5.274, 2.368, 10.412], [4.184, 0.282, 6.017], [2.167, 3.931, 6.137], [0.892, 5.629, 9.582], [8.343, 9.506, 8.034], [10.048, 2.59, 7.469], [7.622, 6.898, 9.54], [3.557, 2.031, 14.668], [9.527, 10.202, 8.931], [7.708, 5.759, 10.701], [0.786, 3.398, 5.433], [3.226, 5.2, 11.78], [1.945, 9.937, 12.312], [9.912, 9.417, 10.258], [2.362, 9.543, 10.726], [0.388, 5.759, 11.116], [2.064, 4.099, 7.771], [3.153, 10.108, 9.433], [4.946, 8.044, 17.74], [1.741, 9.798, 5.797], [8.356, 4.283, 10.796], [8.673, 8.107, 7.24], [3.147, 9.31, 7.995], [9.75, 4.621, 11.659], [3.103, 9.247, 13.207], [6.938, 9.314, 11.482], [3.262, 2.797, 5.732], [2.335, 5.307, 8.842], [7.192, 8.32, 10.191], [6.952, 0.46, 11.358], [6.357, 1.959, 11.566], [8.338, 8.992, 12.352], [0.245, 10.005, 6.332], [4.052, 2.708, 23.676], [5.216, 4.451, 18.093], [2.59, 1.378, 17.851], [1.61, 2.707, 23.737], [9.344, 1.056, 19.569], [2.76, 4.456, 23.311], [9.26, 7.956, 21.722], [7.065, 4.251, 15.798], [0.171, 6.206, 22.212], [9.3, 9.711, 23.672], [5.168, 6.282, 20.008], [2.653, 6.283, 19.761], [7.283, 9.45, 16.184], [2.544, 7.742, 17.653], [1.371, 2.701, 16.071], [9.3, 2.71, 23.675], [6.858, 2.708, 23.73], [2.758, 0.956, 23.31], [6.539, 0.959, 21.911], [3.715, 9.853, 16.314], [8.006, 4.458, 23.304], [6.521, 6.159, 18.491], [1.61, 9.704, 23.735], [0.173, 2.708, 22.206], [9.262, 0.964, 21.719], [7.608, 7.642, 15.218], [3.789, 4.439, 19.59], [7.674, 0.601, 18.544], [9.081, 6.738, 14.192], [6.154, 7.686, 14.075], [2.759, 7.955, 23.312], [10.471, 1.481, 18.036], [1.23, 6.192, 18.255], [5.421, 6.208, 22.202], [6.535, 4.459, 21.913], [8.006, 7.957, 23.304], [5.285, 9.62, 19.97], [6.507, 2.593, 18.458], [4.012, 0.959, 21.725], [10.5, 4.341, 17.973], [6.859, 6.209, 23.728], [4.052, 9.711, 23.682], [9.219, 7.81, 19.546], [4.011, 7.962, 21.725], [3.7, 8.044, 19.614], [8.009, 0.959, 23.302], [1.288, 0.957, 21.921], [0.174, 9.706, 22.206], [0.002, 6.125, 20.051], [9.123, 4.41, 19.557], [5.156, 2.718, 20.06], [5.422, 2.708, 22.203], [7.423, 8.139, 18.633], [8.001, 2.72, 19.824], [0.035, 2.813, 20.097], [1.286, 4.459, 21.925], [1.612, 6.206, 23.743], [4.055, 6.208, 23.679], [9.992, 9.666, 20.009], [6.86, 9.709, 23.73], [2.602, 2.669, 19.918], [6.887, 2.435, 16.438], [9.257, 4.464, 21.72], [4.008, 4.462, 21.722], [9.3, 6.207, 23.684], [2.711, 9.721, 19.727], [1.287, 7.952, 21.923], [3.72, 0.94, 19.585], [5.421, 9.709, 22.207], [6.28, 9.761, 18.127], [5.159, 0.991, 18.104], [6.537, 7.959, 21.913], [3.406, 5.116, 15.676], [0.372, 3.877, 14.085], [5.503, 8.94, 12.071], [0.799, 1.827, 14.148], [10.158, 7.4, 17.88], [1.355, 0.382, 15.219], [0.424, 4.213, 15.991], [7.579, 4.404, 13.802], [6.807, 6.271, 16.388], [2.8, 0.951, 16.046], [5.647, 2.159, 13.018], [5.088, 4.135, 14.842], [7.665, 4.429, 17.985], [3.836, 7.447, 15.231], [9.238, 4.966, 13.831], [8.364, 0.438, 15.326], [4.476, 7.987, 13.286], [1.3, 2.712, 18.485], [7.969, 6.071, 19.868], [7.536, 3.075, 11.45], [9.56, 1.532, 14.188], [2.432, 4.356, 18.098]]}, "structure_after_r2SCAN": {"cell_angstrom": [10.5, 10.5, 29.0], "elements": "O O O O O Si Si O O O O O O O Si O O Si O O O Si Si Si Si O O Si O O O Si O Si O O O O O O O Si O O O Si O Si O O Si Si O O Si O Si O O Si Si O O O Si O Si O O Si O Si O O O O Hf Hf O Hf Hf O O O O O O O O Hf O O Hf Hf O Hf O Hf Hf O O O Hf O Hf Hf O Hf O Hf O O O O Hf O Hf Hf O Hf O Hf O Hf O O O O O O O O O O O O O O O Hf Hf Hf O O Hg O O Ti O O Ti O O Ti O O O O Ti Hg Ti Ti O O O O", "tags": "0001000011000001111000010111010011111001001001101011111011010011100111102112122122111112222121222111112112221121221212221112111222121122212121121111111111111111111111", "positions_angstrom": [[8.595, 2.858, 5.257], [7.49, 2.323, 7.567], [4.572, 2.184, 7.852], [4.266, 6.346, 12.128], [8.938, 7.068, 8.509], [7.246, 3.088, 6.158], [4.482, 1.883, 6.262], [7.182, 4.684, 6.441], [9.558, 4.231, 15.594], [4.935, 10.365, 9.448], [0.291, 10.341, 7.922], [3.583, 8.041, 5.805], [9.866, 8.601, 6.216], [5.073, 6.066, 6.369], [10.054, 2.414, 5.859], [1.798, 5.482, 12.043], [10.189, 7.085, 11.303], [4.566, 1.475, 9.288], [2.962, 1.159, 9.54], [5.875, 2.416, 5.578], [7.478, 7.368, 6.407], [3.532, 6.531, 6.409], [8.811, 2.454, 8.489], [4.253, 8.019, 16.447], [6.568, 6.095, 6.944], [8.844, 3.851, 9.272], [2.018, 0.786, 12.548], [4.741, 2.861, 13.602], [2.935, 6.519, 7.93], [3.35, 4.869, 10.064], [10.207, 0.818, 5.521], [3.209, 9.513, 6.393], [3.86, 3.776, 12.543], [9.967, 8.636, 11.67], [0.695, 9.094, 12.568], [1.927, 5.485, 15.942], [9.017, 1.163, 9.406], [2.65, 5.409, 5.596], [6.499, 6.269, 8.565], [5.536, 2.268, 10.292], [4.184, 0.282, 6.017], [2.167, 3.931, 6.137], [0.925, 5.649, 9.559], [8.343, 9.506, 8.034], [10.048, 2.59, 7.469], [7.649, 6.843, 9.551], [3.815, 1.852, 14.457], [9.527, 10.202, 8.931], [7.793, 5.702, 10.704], [0.786, 3.398, 5.433], [3.361, 5.088, 11.695], [2.2, 9.688, 12.281], [9.929, 9.427, 10.265], [2.583, 9.322, 10.692], [0.51, 5.737, 11.11], [2.064, 4.099, 7.771], [3.302, 10.033, 9.442], [5.552, 7.802, 17.515], [1.741, 9.798, 5.797], [8.481, 4.25, 10.773], [8.673, 8.107, 7.24], [3.147, 9.31, 7.995], [9.915, 4.547, 11.582], [3.262, 8.874, 13.17], [7.11, 9.238, 11.561], [3.262, 2.797, 5.732], [2.335, 5.307, 8.842], [7.246, 8.23, 10.279], [7.22, 0.346, 11.27], [6.604, 1.832, 11.443], [8.514, 8.869, 12.434], [0.245, 10.005, 6.332], [4.8, 2.372, 23.453], [5.869, 4.166, 17.753], [3.268, 1.084, 17.632], [2.359, 2.371, 23.513], [10.053, 0.703, 19.348], [3.508, 4.12, 23.088], [10.008, 7.62, 21.499], [7.473, 3.954, 15.674], [0.92, 5.87, 21.989], [10.049, 9.375, 23.449], [5.888, 5.934, 19.774], [3.377, 5.956, 19.554], [7.69, 9.09, 15.849], [3.152, 7.48, 17.505], [1.832, 2.454, 15.971], [10.048, 2.375, 23.452], [7.607, 2.372, 23.506], [3.507, 0.62, 23.087], [7.288, 0.623, 21.688], [4.278, 9.585, 16.064], [8.754, 4.122, 23.08], [7.242, 5.851, 18.284], [2.358, 9.369, 23.512], [0.921, 2.372, 21.983], [10.011, 0.629, 21.495], [7.964, 7.322, 14.792], [4.507, 4.133, 19.338], [8.388, 0.262, 18.275], [9.55, 6.412, 13.969], [6.501, 7.079, 13.674], [3.507, 7.619, 23.089], [11.18, 1.123, 17.831], [1.888, 5.895, 18.09], [6.169, 5.873, 21.979], [7.284, 4.123, 21.689], [8.755, 7.621, 23.081], [6.004, 9.264, 19.762], [7.232, 2.201, 18.264], [4.76, 0.623, 21.501], [11.123, 4.049, 17.804], [7.608, 5.873, 23.504], [4.801, 9.375, 23.458], [9.905, 7.497, 19.342], [4.759, 7.626, 21.502], [4.397, 7.738, 19.425], [8.757, 0.623, 23.078], [2.036, 0.621, 21.697], [0.923, 9.37, 21.982], [0.71, 5.801, 19.85], [9.787, 4.076, 19.385], [5.88, 2.428, 19.818], [6.17, 2.372, 21.98], [8.113, 7.825, 18.415], [8.723, 2.348, 19.627], [0.751, 2.476, 19.873], [2.034, 4.123, 21.702], [2.36, 5.87, 23.52], [4.803, 5.873, 23.456], [10.71, 9.335, 19.796], [7.608, 9.373, 23.507], [3.318, 2.368, 19.679], [7.479, 2.104, 16.232], [10.005, 4.128, 21.496], [4.756, 4.126, 21.499], [10.049, 5.872, 23.46], [3.415, 9.418, 19.533], [2.036, 7.617, 21.7], [4.411, 0.633, 19.376], [6.169, 9.373, 21.983], [6.964, 9.416, 17.901], [5.845, 0.637, 17.916], [7.285, 7.623, 21.69], [3.895, 4.822, 15.613], [0.843, 3.594, 13.931], [5.727, 9.034, 12.313], [1.266, 1.602, 14.066], [10.847, 7.107, 17.701], [1.795, 0.11, 15.126], [0.904, 3.972, 15.853], [7.976, 4.118, 13.712], [7.413, 6.022, 16.178], [3.299, 0.64, 15.843], [5.861, 1.972, 12.863], [5.499, 3.858, 14.689], [8.291, 4.087, 17.852], [4.338, 7.172, 15.086], [9.661, 4.626, 13.741], [8.818, 0.11, 15.1], [4.75, 7.717, 13.23], [1.959, 2.398, 18.253], [8.681, 5.766, 19.672], [7.753, 2.972, 11.386], [10.029, 1.294, 14.083], [3.095, 4.068, 17.873]]}, "run_times": ["melt and quench of 2 cells with the learned potential PET-MAD, 64 runs (166 atoms): 3,304 to 5,383 s each on 4 vCPUs (AMD EPYC, Intel Xeon).", "r²SCAN relaxation, 123 runs (166 atoms): 114 to 1,283 s each on 16 vCPUs (AMD EPYC, Intel Xeon).", "HSE06 single point, 4 runs (166 atoms): 434 to 530 s each on 16 vCPUs (AMD EPYC)."]}